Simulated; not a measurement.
{"formula": "ZrNi", "space_group": "Cmcm", "property": "relaxed structure and ground state", "method": {"name": "PBE0", "program": "dft", "in_general": "The crystal is relaxed with density functional theory in a plane-wave PAW code, using PBE0, a hybrid functional with a quarter of exact exchange, with spin. DFT starts from a learned potential's guess (PET-MAD or PET-OMat) where that lies near the starting structure, and from the starting structure too where the guess goes far. A few collinear magnetic orders are tried wherever a moment survives, and the relaxation keeps the starting symmetry unless such an order lowers it. All this is at 0 K, for perfectly ordered crystals, without zero-point energy, spin–orbit coupling, a Hubbard U or long-range dispersion forces. Here r²SCAN relaxes each crystal first and searches its magnetic orders. PBE0 then relaxes it again on a coarser k-mesh, and its energy is corrected to the usual mesh by the change that r²SCAN shows between the two. In HSE06, where we tested it, that leaves an error of about 2 meV per atom in an insulator, and up to 20 in a metal. Where both functionals give a crystal no moments and a gap of over 0.15 eV, and r²SCAN shows that the coarser mesh displaces its structure, that is corrected in the same way.", "caveats": ["Elemental Ni's magnetic order and energy are in doubt, since its d orbitals have several states. In our tests in HSE06, a ferromagnet of lower symmetry lay 0.05 eV per atom below the cubic one that was compared."]}, "notes": ["PBE0 began from r²SCAN's result, and ran on a coarser k-mesh. Its energy is corrected to the usual mesh by the change that r²SCAN shows between the two, which in a metal leaves it uncertain by 5 to 20 meV per atom.", "Elemental Ni's magnetic order and energy are in doubt, since its d orbitals have several states. In our tests in HSE06, a ferromagnet of lower symmetry lay 0.05 eV per atom below the cubic one that was compared."], "values": {"volume_Å3_per_atom": 16.43, "density_g_per_cm3": 7.57, "formation_energy_eV_per_atom": -0.448, "band_gap_eV": 0.0, "magnetic_order": "none"}, "structure": {"cell": {"a": 3.226, "b": 10.053, "c": 4.054}, "sites": [["Zr", "4c", 0, 0.1371, 0.25], ["Ni", "4c", 0, 0.4167, 0.25]], "relaxed_in": "PBE0", "starting_structure": "a measured one from the Crystallography Open Database", "before_relaxation": {"space_group": "Cmcm", "cell": {"a": 3.268, "b": 9.937, "c": 4.101}, "sites": [["Zr", "4c", 0, 0.1391, 0.25], ["Ni", "4c", 0, 0.4183, 0.25]]}}, "measured": ["Measured at an unlisted temperature: a = 3.268 Å, b = 9.937 Å and c = 4.101 Å (Kirkpatrick et al., Acta Crystallographica 15, 252, 1962; COD 2310219). The relaxed volume is 1.3% smaller. In the measured cell, the relaxed fractional coordinates put every atom within 0.02 Å of its measured place."], "notes_on_the_results": {"notes": ["Relaxed ZrNi: space group Cmcm, 4 atoms in the primitive cell, 16.43 Å³ per atom, 7.57 g/cm³", "Neighbours: Zr has 7 Ni (4 at 2.65, 2 at 2.74 and 1 at 2.81 Å) and 8 Zr (2 at 3.23, 2 at 3.42 and 4 at 3.44 Å). Ni has 2 Ni at 2.63 Å and 7 Zr (4 at 2.65, 2 at 2.74 and 1 at 2.81 Å).", "Formation energy: −0.448 eV per atom, from hcp Zr (space group P6_3/mmc) and fcc Ni (space group Fm-3m, antiferromagnetic in the lowest state that our search found in PBE0, unlike the real metal).", "Magnetism: no moments. No lower state with moments came from a search in r²SCAN, or from a start with high spins in PBE0.", "r²SCAN had relaxed the crystal to 16.54 Å³ per atom.", "Band gap (PBE0): none, so it is a metal."]}, "run_times": {"this_calculation": ["r²SCAN single point, 12 runs: from 4 s (4 atoms, 144 k-points, spin-polarised) to 25 s (4 atoms, 480 k-points, spin-polarised, light settings) on 4 vCPUs, summing to 2.6 min.", "r²SCAN relaxation, 2 runs (4 atoms, 6 steps): 12 s (576 k-points) and 56 s (3,300 k-points) on 4 vCPUs (Intel Xeon).", "PBE0 single point, 3 runs (4 atoms, 384 k-points): from 84 s to 4.3 min (spin-polarised) on 16 vCPUs (Intel Xeon), summing to 9.0 min.", "PBE0 relaxation (4 atoms, 384 k-points, 6 steps): 3.6 min on 16 vCPUs (AMD EPYC).", "Together these used 3.6 vCPU-hours."]}}